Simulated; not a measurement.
{"material": "amorphous Si₈₇N₁₃ at 2.555 g/cm³", "family": "covalent amorphous films", "design": {"base": "Si", "second": "N", "second_percent": 13, "third": null, "third_percent": 0, "fourth": null, "fourth_percent": 0, "packing": 105}, "nominal_atomic_percent": {"N": 13.0, "Si": 87.0}, "method": "One cell of this glass, which learned potentials quenched from the melt and DFT then relaxed. One cell's values scatter about the glass's. Springs hindered gas molecules from forming while it was hot, and where there is Si they also hinder any O from bonding to C or H. The density is an input. So fast a quench leaves far more dangling bonds than a real film has, and the composition may really crystallise or unmix. VASP then calculated the cells in r²SCAN+rVV10 at one k-point, without spin. A cell counts as relaxed if no force is over 0.15 eV/Å. A learned potential proposes how the ions follow a strain or a field, and directions in which it slides are pinned. That can leave one cell's modulus a fifth too high. The moduli are Voigt's averages, an upper bound. Neighbours are counted within 0.4 Å of the sum of their covalent radii but not across four-membered rings, and their means are over the atoms other than hydrogen. The mean bond length averages each kind of bond's median, and leaves out bonds to hydrogen. The formation energy is from the elements' crystals and molecules, whose runs had their own cutoff and k-meshes, with no correction. The electrons' responses are plain r²SCAN's. The spectrum is of independent electrons on a finer mesh, with the empty bands raised by HSE06's shift. The index is at 633 nm, from ε∞ in a finite field, with that spectrum's dispersion. A defect's absorption can pull a cell's index below √ε∞.", "check_against_measurements": {"summary": "Against measurements on deposited films, at their measured densities, this method's mean error, and its root-mean-square error in a change, were: Young's modulus 15% high and 31% (9 cases, and 4 with no value); index 31% high and 76% (10 cases, and 7 with no value); dielectric constant κ 4% low and 23% (13 cases, and 1 with no value). Over amorphous materials of all sorts, they were 1% high and 2% for 50 bond lengths, and 1% high and 13% for 53 coordination numbers. The index did no better than predicting no change. No formation energy or thermal conductivity was compared.", "properties": {"Young's modulus": {"bar": "missed, with an error in a change of 31%, against a bar of 22% and 143% for predicting no change", "least_change_taken_as_resolved": "37%"}, "dielectric constant κ": {"bar": "missed, with an error in a change of 23%, against a bar of 15% and 40% for predicting no change", "least_change_taken_as_resolved": "27%"}, "mean bond length": {"bar": "missed, with an error in a change of 2.7% among films, against a bar of 2% and 22% for predicting no change", "least_change_taken_as_resolved": "4%"}, "mean coordination number": {"bar": "missed, with an error in a change of 13% (15% among films), against a bar of 10% and 69% for predicting no change", "least_change_taken_as_resolved": "17%"}}, "failed": {"refractive index": "an error in a change of 76%, against a bar of 3.5% and 18% for predicting no change"}}, "atoms_in_the_cell": {"N": 12, "Si": 85}, "density_g_per_cm3": 2.555, "youngs_modulus_gpa": 125.706, "mean_coordination": 3.938, "mean_bond_length_angstrom": 2.237, "formation_energy_ev_per_atom": 0.06, "pressure_gpa": 2.117, "bulk_modulus_gpa": 93.127, "shear_modulus_gpa": 49.295, "hse06_gap_between_levels_at_gamma_ev": 0.664, "failures": ["It gave no response to a field. Its ε∞ was very uneven or far too large, as a level in the gap can make it, and is left out."], "structure_from_the_learned_potential": {"cubic_cell_side_angstrom": 11.842, "positions_angstrom": {"N": [[6.976, 3.623, 10.797], [6.044, 1.529, 5.7], [10.12, 2.948, 11.774], [7.722, 2.764, 3.681], [9.6, 2.711, 8.896], [11.722, 4.126, 9.731], [8.634, 2.366, 6.332], [10.942, 3.912, 6.415], [9.187, 5.252, 10.239], [8.662, 5.02, 7.536], [1.406, 9.921, 1.45], [6.61, 4.2, 5.839]], "Si": [[3.217, 6.925, 7.292], [6.963, 0.702, 9.785], [4.367, 11.637, 1.46], [5.318, 8.785, 10.655], [3.142, 1.153, 7.405], [10.856, 1.321, 0.171], [2.762, 3.499, 7.635], [6.938, 4.691, 7.467], [10.657, 7.263, 5.261], [5.361, 5.211, 2.639], [10.099, 3.738, 10.223], [9.838, 0.624, 2.146], [7.528, 5.263, 10.821], [6.081, 2.958, 0.31], [4.218, 4.4, 0.704], [3.328, 3.76, 5.371], [6.412, 2.975, 9.226], [4.427, 1.641, 2.922], [1.442, 8.399, 0.556], [5.335, 10.319, 7.009], [2.214, 11.223, 0.59], [5.598, 10.766, 9.298], [3.499, 10.585, 5.44], [0.381, 8.904, 7.765], [11.379, 7.676, 11.083], [10.419, 11.441, 10.324], [4.334, 5.589, 10.525], [9.085, 5.844, 1.89], [10.2, 3.845, 1.49], [0.845, 0.908, 7.778], [10.826, 7.273, 1.408], [1.327, 1.558, 0.6], [8.19, 9.454, 0.742], [9.49, 8.738, 2.531], [6.957, 6.119, 1.083], [0.585, 4.61, 2.065], [4.698, 10.357, 3.4], [6.727, 11.774, 5.884], [8.577, 8.412, 8.379], [10.177, 11.051, 5.609], [5.303, 5.163, 5.164], [2.103, 1.754, 2.816], [5.532, 6.589, 7.375], [6.218, 0.649, 0.209], [2.157, 5.899, 5.493], [2.259, 10.568, 10.237], [7.77, 11.544, 1.684], [2.647, 2.189, 10.48], [9.467, 2.586, 3.317], [11.759, 5.491, 6.391], [6.111, 6.797, 9.673], [11.194, 2.857, 5.015], [9.138, 0.996, 9.009], [6.36, 3.08, 2.62], [2.168, 8.729, 6.193], [7.026, 8.344, 4.402], [0.698, 5.509, 10.513], [7.249, 2.714, 5.347], [5.092, 8.133, 3.02], [9.348, 6.161, 8.698], [0.852, 10.063, 3.107], [1.954, 4.008, 0.305], [4.216, 3.59, 9.405], [0.383, 10.86, 9.03], [0.847, 8.009, 4.292], [6.719, 8.461, 6.754], [0.054, 0.719, 5.657], [3.441, 6.494, 3.436], [1.317, 6.816, 2.281], [9.502, 3.512, 7.313], [8.73, 0.627, 6.743], [1.789, 11.797, 4.319], [6.205, 8.295, 0.915], [2.501, 6.556, 9.475], [8.823, 6.931, 3.924], [10.465, 10.624, 3.361], [4.349, 1.537, 5.303], [9.452, 9.257, 10.558], [3.728, 0.272, 9.472], [11.701, 6.674, 8.441], [6.984, 10.687, 3.791], [0.937, 2.931, 8.98], [1.335, 3.568, 4.014], [10.184, 9.007, 6.74], [3.001, 8.463, 10.659]]}}, "structure_relaxed_by_dft": {"cubic_cell_side_angstrom": 11.842, "positions_angstrom": {"N": [[7.016, 3.583, 10.769], [6.025, 1.597, 5.712], [10.126, 2.965, 11.787], [7.744, 2.768, 3.687], [9.583, 2.731, 8.916], [11.736, 4.141, 9.755], [8.612, 2.396, 6.349], [10.923, 3.922, 6.461], [9.178, 5.262, 10.223], [8.621, 5.045, 7.544], [1.428, 9.844, 1.438], [6.578, 4.26, 5.78]], "Si": [[3.217, 6.919, 7.344], [6.956, 0.693, 9.776], [4.35, 11.623, 1.476], [5.353, 8.786, 10.622], [3.126, 1.193, 7.399], [10.843, 1.324, 0.176], [2.744, 3.544, 7.659], [6.898, 4.708, 7.433], [10.645, 7.241, 5.287], [5.436, 5.233, 2.57], [10.102, 3.762, 10.234], [9.837, 0.634, 2.159], [7.533, 5.241, 10.816], [6.119, 2.935, 0.3], [4.281, 4.386, 0.705], [3.257, 3.797, 5.398], [6.376, 2.978, 9.2], [4.436, 1.623, 2.945], [1.486, 8.32, 0.508], [5.274, 10.356, 6.996], [2.225, 11.17, 0.585], [5.609, 10.759, 9.285], [3.459, 10.453, 5.404], [0.336, 8.938, 7.761], [11.419, 7.61, 10.98], [10.417, 11.473, 10.336], [4.301, 5.605, 10.546], [9.143, 5.888, 1.844], [10.233, 3.859, 1.499], [0.818, 0.916, 7.777], [10.905, 7.267, 1.338], [1.311, 1.488, 0.639], [8.214, 9.471, 0.738], [9.582, 8.737, 2.457], [7.018, 6.144, 1.038], [0.648, 4.557, 2.058], [4.702, 10.275, 3.37], [6.682, 11.82, 5.888], [8.541, 8.458, 8.359], [10.12, 11.065, 5.582], [5.21, 5.218, 5.194], [2.107, 1.742, 2.842], [5.52, 6.626, 7.429], [6.209, 0.611, 0.213], [2.096, 6.015, 5.514], [2.274, 10.542, 10.217], [7.772, 11.551, 1.705], [2.645, 2.173, 10.461], [9.48, 2.608, 3.323], [11.739, 5.508, 6.505], [6.109, 6.777, 9.699], [11.164, 2.858, 5.055], [9.13, 1.014, 9.024], [6.379, 3.094, 2.612], [2.143, 8.676, 6.232], [7.039, 8.351, 4.388], [0.779, 5.405, 10.68], [7.243, 2.76, 5.344], [5.169, 8.083, 2.973], [9.292, 6.206, 8.7], [0.882, 9.994, 3.108], [2.032, 3.906, 0.324], [4.198, 3.628, 9.418], [0.374, 10.874, 9.047], [0.821, 7.89, 4.275], [6.667, 8.495, 6.714], [0.038, 0.689, 5.653], [3.57, 6.438, 3.444], [1.352, 6.746, 2.238], [9.473, 3.534, 7.343], [8.702, 0.647, 6.753], [1.8, 11.753, 4.334], [6.242, 8.323, 0.879], [2.426, 6.546, 9.485], [8.862, 6.987, 3.875], [10.493, 10.629, 3.34], [4.325, 1.665, 5.329], [9.462, 9.281, 10.542], [3.723, 0.253, 9.442], [11.621, 6.761, 8.552], [6.97, 10.705, 3.809], [0.932, 2.937, 8.974], [1.303, 3.537, 4.042], [10.15, 9.031, 6.706], [3.04, 8.441, 10.626]]}}, "run_times": ["melt and quenches on learned NEPs in LAMMPS, and an anneal on PET-MAD-S 1.6, 6 runs (97 to 104 atoms): 2,373 to 6,243 s each on 4 vCPUs (AMD EPYC, Intel Xeon).", "r²SCAN+rVV10 relaxation in VASP, 6 runs (97 to 104 atoms): 362 to 952 s each on 16 vCPUs (AMD EPYC, Intel Xeon).", "r²SCAN response to a field in VASP, with no result, 2 runs: 66 to 132 s each on 16 vCPUs (Intel Xeon).", "r²SCAN+rVV10 elastic constants in VASP, 6 runs (97 to 104 atoms): 795 to 2,028 s each on 16 vCPUs (AMD EPYC, Intel Xeon).", "HSE06 levels in VASP, 4 runs (97 to 104 atoms): 103 to 188 s each on 16 vCPUs (AMD EPYC, Intel Xeon).", "r²SCAN optical spectrum in VASP, 4 runs (97 to 104 atoms): 498 to 670 s each on 16 vCPUs (AMD EPYC, Intel Xeon).", "r²SCAN response to a field in VASP, 2 runs (97 atoms): 2,117 to 2,735 s each on 16 vCPUs (AMD EPYC).", "r²SCAN+rVV10 force constants in VASP, 2 runs (97 atoms): 480 to 900 s each on 16 vCPUs (AMD EPYC, Intel Xeon)."]}